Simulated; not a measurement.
{"formula": "V2RhPd", "space_group": "P4/mmm", "property": "optical response and colour of a metal", "method": {"name": "r²SCAN", "program": "dft", "known_error": "In our tests on 21 metals, its reflectance near 633 nm missed the measured one by 4 percentage points in the median, but by 19 to 28 in copper, TiN and AuAl₂, and in an earlier test by 38 in VN."}, "notes": ["The spectrum is that of independent particles, without local fields or spin–orbit coupling. The free electrons' damping isn't calculated, but taken as 0.1 eV. The transitions between bands are smeared by 0.1 eV, and their lifetimes, which would smooth peaks and dips, are left out.", "A reflectance is a flat surface's at normal incidence, and the colour is that of its mirror reflection in daylight. They and ε are means over polarisations. The film is free-standing and has that mean ε, and the sunlight is AM1.5G. The sphere is far smaller than the wavelength, and a value for a range is a mean over photon energy.", "These are the figures of the magnetic order that is given, and can change much with that order. The plasma energy and colour can be far off if the moments are false.", "The lowest plasmon is taken as the first energy at which ε₁ rises through zero with an ε₂ under 2, or under 5 if that zero is sharp. The strongest peak of energy loss can lie far higher. Over 8 eV ε₁ often grazes zero, so the plasmon can be many eV wide, and another zero could have counted. Its energy hasn't been tested against measurement.", "The remaining notes are on the crystal's structure and ground state.", "r²SCAN can give a metal moments that are too large, or that the real one lacks, and can choose the wrong order."], "values": {"unscreened_plasma_energy_of_free_electrons_eV": 5.48, "least_unscreened_plasma_energy_over_polarisations_eV": 4.92, "polarisation_of_plasmon_and_onset": "along c", "lowest_plasmon_eV": 8.91, "interband_onset_eV": null, "reflectance_percent": {"450 nm": 63, "550 nm": 62, "633 nm": 65, "650 nm": 65}, "permittivity_at_633_nm": {"ε1": -4.9, "ε2": 35}, "interband_ε2": {"0.5 eV": 51, "0.75 eV": 43, "1 eV": 36, "1.25 eV": 38, "1.5 eV": 41, "2 eV": 33, "3 eV": 20, "5 eV": 9.0}, "plasmonic_quality_−ε1/ε2_at_633_nm": 0.14, "colour_CIELAB": {"L*": 83, "a*": 1, "b*": 0, "C*": 1}, "sunlight_absorbed_by_an_opaque_piece_percent": 35, "daylight_through_a_10_nm_film_percent": 12, "width_of_hyperbolic_range_eV": 0.0, "absorption_of_a_small_sphere_in_water_um2_per_um3": {"400 to 700 nm": 9.6, "700 to 1350 nm": 3.6}, "mean_interband_ε2_from_800_to_2500_nm": 41}, "structure": {"cell": {"a": 3.827, "c": 3.761}, "sites": [["V", "2e", 0, 0.5, 0.5], ["Rh", "1a", 0, 0, 0], ["Pd", "1c", 0.5, 0.5, 0]], "relaxed_in": "r²SCAN", "starting_structure": "a calculated one from the Alexandria database"}, "ground_state": {"method": "r²SCAN", "program": "dft", "energy_above_hull_meV_per_atom": 70, "magnetic_order": "antiferromagnetic"}, "notes_on_the_results": {"notes": ["The free electrons' plasma energy is 5.48 eV (4.9 across c and 6.5 along c). The plasmon is given for light polarised along c, where the crystal conducts best. That polarisation's ε₁ first rises through zero at 1.26 eV, but with an ε₂ of 21 that is too damped to count as a plasmon. The lowest zero that is sharp, or has little loss, is the plasmon at 8.91 eV.", "Up to 8 eV, the mean ε₂ of the transitions between bands has a local peak of 46 at 1.6 eV. For light polarised along c, the ε₂ of the transitions between bands is already over 1 at 0.3 eV, the lowest energy that is looked at, so no onset is given. A clear window, in which it stays under 1 just above the plasmon, is looked for only where the plasmon lies under 5 eV.", "At 633 nm, depending on the polarisation, it reflects 65% across c and 63% along c, a contrast of 2 points.", "The absorption of a small sphere of it in water has no strong, clear peak between 0.5 and 5 eV, but rises to 55 μm² per μm³ by 5 eV. The sphere's plasmon needs ε₁ near −3.5 and a small ε₂.", "From 2.71 eV to 3.52 eV, ε₁ is negative for one polarisation and positive for another, and that is the widest of several such stretches. But to count as hyperbolic it has to be larger in size than ε₂ in both, and no such range is 0.05 eV wide. Within that stretch it comes nearest at 3.32 eV, where ε is −9.2 + 18i across c and 2.4 + 20i along c."]}, "run_times": {"this_property": ["r²SCAN single point with independent-particle optics (4 atoms, 4,050 k-points, 2,025-point k-mesh for the optics, 70 bands, k·p interpolation between the k-points, spin-polarised): 47 s on 16 vCPUs (AMD EPYC)."]}}